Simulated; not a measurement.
{"formula": "YCo6P4", "space_group": "P-6m2", "property": "plasma frequency and Fermi velocity", "method": {"name": "r²SCAN", "program": "The DFT code and BoltzTraP2 26.3.1", "known_error": "In our tests on 28 metals, its plasma frequencies missed the measured ones by 13% in the median and were mostly too high, most of all in the magnets Fe and FeSn, at 1.7 and 2.6 times the measured."}, "notes": ["BoltzTraP2 interpolated the bands from 364 irreducible k-points. The sums over the Fermi surface are at 300 K, without spin–orbit coupling, averaged over magnetic domains. The plasma frequency is Drude's, unscreened. All electrons are taken to have one mean free path λ, which isn't calculated. Correlations that make electrons heavier are left out.", "These are the figures of the magnetic order that is given, and can change much with that order.", "The remaining notes are on the crystal's structure and ground state.", "r²SCAN puts the magnetic metals Cr, Fe and Co too low in energy beside many of their compounds, so one that has been made can seem unstable, most of all where that element is among its competing phases.", "r²SCAN can give a metal moments that are too large, or that the real one lacks, and can choose the wrong order."], "structure": {"cell": {"a": 6.495, "c": 3.528}, "sites": [["Y", "1a", 0, 0, 0], ["Co", "3j", 0.533, 0.467, 0], ["Co", "3k", 0.203, 0.797, 0.5], ["P", "1c", "1/3", "2/3", 0], ["P", "3k", 0.8098, 0.1902, 0.5]], "relaxed_in": "r²SCAN", "starting_structure": "a calculated one from the Alexandria database"}, "values": {"plasma_frequency_eV": 1.32, "rms_fermi_velocity_1e5_m_per_s": 1.49, "resistivity_times_mean_free_path_1e-16_ohm_m2": 50.4, "lowest_plasma_frequency_eV": 1.05, "highest_plasma_frequency_eV": 1.73, "resistivity_times_mean_free_path_along_best_axis_1e-16_ohm_m2": 32.0, "resistivity_times_mean_free_path_along_worst_axis_1e-16_ohm_m2": 70.8}, "ground_state": {"method": "r²SCAN", "program": "dft", "energy_above_hull_meV_per_atom": 33, "magnetic_order": "antiferromagnetic"}, "notes_on_the_results": {"notes": ["The plasma frequency is 1.05 eV in the ab plane and 1.73 along c, with a root mean square of 1.32. On their own k-mesh, these sums have 0.35 states per eV and atom at the Fermi level.", "The resistivity times λ is 70.8 × 10⁻¹⁶ Ω m² in the ab plane and 32.0 along c, with a harmonic mean of 50.4."]}, "run_times": {"this_property": ["r²SCAN single point with band energies, 6 runs (22 atoms, 448 k-points, spin-polarised): from 78 s (bands at 60 k-points) to 3.2 min (bands at 320 k-points) on 16 vCPUs (AMD EPYC), summing to 13 min.", "BoltzTraP2, band interpolation and Boltzmann transport, 3 runs (22 atoms, 22 bands): from 5 s (60 irreducible k-points) to 6 s (364 irreducible k-points) on 4 vCPUs (AMD EPYC), summing to 16 s.", "Together these used 3.5 vCPU-hours."]}}